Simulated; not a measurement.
{"fragment": "NiCp(NO)", "formula": "NiC5H5NO", "abbreviations": {"Cp": "cyclopentadienyl, C5H5"}, "face": "Ni(111)", "about": "Part of a network of reactions for the thermal atomic layer deposition of Ni on itself. The slab was cut from the crystal at rev-vdW-DF2's lattice (a = 3.497 Å), and is 6.1 Å thick, with its lowest 50% of atoms held. It's a magnet in rev-vdW-DF2, with up to 0.7 μB on an atom, and the learned potentials that proposed its structures take no spin. In rev-vdW-DF2's tests of this slab with Cl, CO and an adatom, a finer k-mesh than the energies' moved an energy of adsorption by up to 0.01 eV (0.8%), a wider cell (where the site was the same) by 0.007 eV (0.4%), and more held layers by 0.01 eV (0.6%), where the percentages are of those energies' mean size. r²SCAN+rVV10 makes the clean slab a stronger magnet than rev-vdW-DF2 does (0.81 μB an atom against 0.65), and can stand apart on it: counted from CH₄ and H₂, it puts a C atom 0.48 eV higher, against at most 0.13 on the pure metals without spin.", "method": "Plane-wave PAW DFT. rev-vdW-DF2 made the structures and vibrations, from starts that learned potentials proposed, and r²SCAN+rVV10, optB88-vdW and RPBE are single points on those structures. optB88-vdW is close kin to rev-vdW-DF2, so their agreement shows little, and RPBE has no dispersion, so it binds large fragments too weakly. A star marks what is adsorbed. Each fragment is alone in its cell on a clean face, where a film that grows is crowded and rough. Energies are electronic, with no zero-point energy unless they say so. The slab is Ni64, with its lowest 32 atoms held, in a cell of 0.85 nm² by 22.5 Å, with a dipole correction. Its k-mesh is 2×2 shifted for structures and 3×3 shifted for energies, which are extrapolated from a Gaussian smearing of 0.2 eV. Each energy had a search for lower electronic states. rev-vdW-DF2's also tested for a magnet, and the other methods have spin only where it found one. Free molecules and solids were relaxed in rev-vdW-DF2 too, in cells and meshes of their own, and each method has one cutoff for them and the slab. Atoms count as bonded within 1.22 times the sum of their covalent radii plus 0.1 Å, and hollows of different stacking aren't told apart. Wavenumbers are with the slab held still, so by the reduced mass the stretch of a bond to one of its atoms is too low, by up to about half where that atom is much the lighter.", "search": "The learned potential PET-MAD relaxed 112 starts, which were made by bringing the free molecule down onto the face, and as that could put its centre on the slab, 72 more that were docked. It then tried 96 changes to the lowest. Another learned potential relaxed 144 more starts. DFT relaxed 5 of the proposed structures.", "known_errors": ["Against 9 binding energies of H, O and small molecules on Ru, Rh and Ir, derived from measurements, the mean absolute error was 0.33 eV (29% of the mean size) in rev-vdW-DF2, 0.49 (43%) in r²SCAN+rVV10, 0.33 (29%) in optB88-vdW and 0.29 (25%) in RPBE. In rev-vdW-DF2, all of them were too strong. RPBE's error is mostly that of NH₃ and two alkanes, which it binds too weakly or not at all. In rev-vdW-DF2, 7 differences between them of over 0.2 eV (0.61 on average) were 25% off, and 100% had the right sign. So rev-vdW-DF2 missed our pass mark (0.2 eV and 25%, with differences under 50% off and 85% right in sign). Trends between faces are barely tested. No measured case had a halogen, a precursor or a large ligand, or was on Mo or a compound.", "In all 26 whole reactions that were checked against tabulated enthalpies (of metal halides, carbonyls and RuO₄), all four methods put the way from the gaseous precursor to the film too far uphill, by a mean 1.6 to 1.9 eV a molecule (47% to 57% of the mean size). Their spread doesn't show this error, and how it's shared among the steps is unknown.", "A random 75 early fragments were searched again, about three times as hard and from another seed. In rev-vdW-DF2 that found a state over 0.1 eV lower (3% of a mean formation energy) in 6 of them, by at most 0.8 eV. The larger ones among them had had about 50 to 65 starts on PET-MAD, where later ones have 112."], "adsorption_energy_eV": {"reaction": "NiCp(NO)(g) → NiCp(NO)*", "rev-vdW-DF2": -2.17, "r²SCAN+rVV10": -2.57, "optB88-vdW": -2.23, "RPBE": -0.56, "range": "2.01 eV, 107% of their mean size (0.40 eV without RPBE)", "signs": "agree"}, "formation_energy_eV": {"reaction": "Ni(solid) + 5 CH4(g) + NH3(g) + H2O(g) → NiCp(NO)* + 10 H2(g)", "rev-vdW-DF2": 7.02, "r²SCAN+rVV10": 7.82, "optB88-vdW": 6.89, "RPBE": 9.04, "range": "2.15 eV, 28% of their mean size (0.93 eV without RPBE)", "signs": "agree"}, "desorption": {"about": "Whole, by detailed balance with an ideal gas, assuming that every collision sticks with no barrier, on 15 sites a nm². It may react sooner. The adsorbate's atoms vibrate harmonically on a rigid slab, with imaginary modes and those under 50 cm⁻¹ raised to that, which understates the entropy of what is loosely bound.", "°C": [200, 300, 400], "rev-vdW-DF2_zero_point_change_on_adsorbing_eV": -0.02, "free_energy_of_adsorption_at_10_Pa_eV": {"rev-vdW-DF2": [-0.87, -0.6, -0.33], "r²SCAN+rVV10": [-1.26, -0.99, -0.73], "optB88-vdW": [-0.93, -0.66, -0.4], "RPBE": [0.75, 1.01, 1.28]}, "log10_rate_constant_per_s": {"rev-vdW-DF2": [-5.4, -1.5, 1.2], "r²SCAN+rVV10": [-9.6, -5.0, -1.7], "optB88-vdW": [-6.1, -2.0, 0.8], "RPBE": [11.8, 12.7, 13.3], "range": [21.4, 17.7, 15.0], "range_without_RPBE": [4.2, 3.5, 2.9]}}, "in_rev-vdW-DF2": {"bonded": "Ni to 3 Ni; N to 2 Ni; O to 1 Ni", "bonds_to_the_slab_Å": {"Ni1–Ni(s)": [2.41, 2.43, 2.76], "N12–Ni(s)": [1.85, 1.85], "O13–Ni(s)": [2.0]}, "own_bonds_Å": {"Ni1–C2": 2.13, "Ni1–C4": 2.1, "C2–C4": 1.43, "Ni1–C6": 2.1, "C4–C6": 1.43, "Ni1–C8": 2.12, "C6–C8": 1.43, "Ni1–C10": 2.14, "C2–C10": 1.43, "C8–C10": 1.44, "Ni1–N12": 1.82, "N12–O13": 1.3}, "bader_charge_e": -0.47, "bader_charges_e": {"Ni1": 0.53, "C2": -0.09, "C4": -0.09, "C6": -0.1, "C8": -0.11, "C10": -0.12, "N12": -0.33, "O13": -0.51}, "work_function_eV": {"clean": 5.33, "with_it": 4.42}, "d_band_centre_of_the_bonded_atoms_when_clean_eV": -1.46, "moment_of_the_cell_μB": {"clean": 41.45, "with_it": 40.09}, "largest_move_of_a_slab_atom_Å": 0.14, "wavenumbers_cm-1": "46 48 69 104 130 144 179 285 288 297 337 387 444 559 567 619 777 789 806 809 813 870 885 986 997 1034 1039 1103 1109 1242 1317 1320 1398 1407 3110 3121 3137 3148 3156", "poses_and_their_eV_above_it_on_the_structures_mesh": [["Ni to 3 Ni; N to 2 Ni; O to 1 Ni", 0.0], ["Ni to 2 Ni; N to 2 Ni; O to 1 Ni", 0.0], ["Ni to 3 Ni; C to 1 Ni (×2); C to 2 Ni; H to 1 Ni; N to 2 Ni; O to 1 Ni", 0.37]], "structure_Å": "Ni1 0.00 0.00 2.05; C2 0.59 1.26 3.67; H3 0.31 2.31 3.75; C4 -0.18 0.15 4.14; H5 -1.14 0.21 4.63; C6 0.52 -1.05 3.80; H7 0.19 -2.07 4.01; C8 1.71 -0.69 3.10; H9 2.46 -1.37 2.72; C10 1.75 0.75 3.02; H11 2.56 1.33 2.59; N12 -1.69 0.15 1.40; O13 -2.74 0.69 1.95; Ni(s) 0.44 -1.18 0.00; Ni(s) -0.85 1.05 0.03; Ni(s) 1.62 1.01 0.06; Ni(s) -2.03 -1.14 0.11; Ni(s) -3.41 1.06 0.11"}, "run_times": ["a search for a fragment's poses with the learned potential PET-MAD (77 atoms): 832 s on 16 vCPUs (AMD EPYC).", "relaxations with a learned potential, and not DFT (77 atoms): 37 s on one shared H100.", "rev-vdW-DF2 relaxation of a slab, 6 runs (64 to 77 atoms): 78 to 769 s each on 16 vCPUs (AMD EPYC, Intel Xeon).", "rev-vdW-DF2 single point on a slab, with a search for lower electronic states, 3 runs (64 to 77 atoms): 145 to 550 s each on 16 vCPUs (AMD EPYC, Intel Xeon).", "r²SCAN+rVV10 single point on a slab, with a search for lower electronic states, 2 runs (64 to 77 atoms): 550 to 1,705 s each on 16 vCPUs (Intel Xeon).", "optB88-vdW single point on a slab, with a search for lower electronic states, 2 runs (64 to 77 atoms): 158 to 341 s each on 16 vCPUs (AMD EPYC, Intel Xeon).", "RPBE single point on a slab, with a search for lower electronic states, 2 runs (64 to 77 atoms): 192 to 316 s each on 16 vCPUs (AMD EPYC, Intel Xeon).", "rev-vdW-DF2 force constants of an adsorbate by finite differences in the DFT code, 3 runs (77 atoms): 572 to 945 s each on 16 vCPUs (AMD EPYC, Intel Xeon)."]}